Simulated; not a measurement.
{"formula": "Cs2NaLi3Sb2", "space_group": "Pm", "property": "Mössbauer parameters", "of": {"nucleus": "121Sb"}, "method": {"name": "r²SCAN+rVV10", "program": "dft", "known_error": "In our tests its isomer shifts missed 16 measured ones by 0.5 mm/s on average, and its quadrupole couplings missed 83 measured ones of various elements, three of them Sb's, by 10% in the median."}, "notes": ["The parameters are for atoms at rest. Velocities are for the γ ray of 37.13 keV. The coupling is eQVzz, for the ground level's tabulated quadrupole moment Q of −543 mb (Stone, IAEA, INDC(NDS)-0833, 2021). A site's number counts its element's sites in the structure's order.", "The isomer shift is against InSb, from the density at the nucleus by a straight line that is fitted to the measured shifts of 16 sites. In our tests that line put InSb itself at +0.47 mm/s, and not at zero. How well it ranks similar crystals hasn't been tested.", "Spin–orbit coupling is left out, which can move the gradients at and beside Sb. In our tests it moved some heavy elements' by next to nothing, and Bi's in Bi₂Se₃ by over half.", "Where the asymmetry is near 1, the signs and Vzz's axis say little.", "The remaining notes are on the crystal's structure and ground state.", "Without spin–orbit coupling, a narrow gap in r²SCAN+rVV10 of a compound of Sb, Te, Hg or Tl can be too wide as well as too narrow."], "values": {"sites": {"Sb1": {"isomer_shift_mm_per_s": 1.47, "quadrupole_coupling_mm_per_s": -2.27, "Vzz_1e21_V_per_m2": 5.17, "asymmetry": 0.5, "Vzz_axis": "along a"}, "Sb2": {"isomer_shift_mm_per_s": 1.49, "quadrupole_coupling_mm_per_s": 3.02, "Vzz_1e21_V_per_m2": -6.88, "asymmetry": 0.83, "Vzz_axis": "along b"}}, "mean_isomer_shift_mm_per_s": 1.48}, "structure": {"cell": {"a": 7.012, "b": 4.934, "c": 7.615, "beta": 91.82}, "sites": [["Cs", "1a", 0, 0, 0], ["Cs", "1b", 0.2099, 0.5, 0.471], ["Na", "1a", 0.4839, 0, 0.7836], ["Li", "1a", 0.5389, 0, 0.1821], ["Li", "1b", 0.6938, 0.5, 0.3153], ["Li", "1b", 0.7073, 0.5, 0.6893], ["Sb", "1a", 0.77, 0, 0.493], ["Sb", "1b", 0.4734, 0.5, 0.0065]], "relaxed_in": "r²SCAN+rVV10", "starting_structure": "a calculated one from the Open Quantum Materials Database"}, "ground_state": {"method": "r²SCAN+rVV10", "program": "dft", "energy_above_hull_meV_per_atom": 22, "magnetic_order": "none"}, "notes_on_the_results": {"notes": ["By Löwdin's projections, Sb1's valence shell holds 1.64 s and 4.53 p electrons, of which the p orbital along the axis of Vzz holds 1.47 electrons, and the two across it 1.53 each on average; Sb2's valence shell holds 1.65 s and 4.57 p electrons, of which the p orbital along the axis of Vzz holds 1.56 electrons, and the two across it 1.50 each on average. These counts move charge from anions to cations, so they compare only between sites with like neighbours, and to about 0.03 electron. In our tests an imbalance of under 0.2 electron followed the gradient poorly. In a few test crystals an s electron was worth about −19 mm/s of shift, and a p electron +1."]}, "run_times": {"this_property": ["r²SCAN+rVV10 single point with electric field gradients (8 atoms, 144 k-points): 34 s on 4 vCPUs (Intel Xeon).", "r²SCAN+rVV10 single point (8 atoms, 144 k-points): 52 s on 4 vCPUs (Intel Xeon).", "Together these used 5.7 vCPU-minutes."]}}